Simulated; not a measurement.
{"formula": "La2Zr2O7", "space_group": "C2/m", "property": "orbital make-up of the electronic states", "method": {"name": "r²SCAN, with Löwdin's projections of the states", "program": "our DFT code", "known_error": "In our tests on 61 crystals, our DFT code and VASP agreed within 0.05 eV on a centre and 1 point on a share nine times in ten, but another choice of orbitals often changes a share by 10 to 60% of itself, and typically moves a centre by 0.1 eV, or by 0.3 for an early metal's d and 0.7 for a metal's p."}, "notes": ["Our DFT code projects the states on free atoms' orbitals, made orthogonal by Löwdin's method, and our own script averages over energy, so counts and shares are approximate.", "A shell's centre is the mean energy of the middle 80% of its filled states, over all its element's atoms, and its marks are the means around their 10% and 90% points. Its count includes its share of the bonds, so a formally empty shell has one too.", "What a shell has below the lowest energy that is counted, as in the 2s bands of N, O and F, is left out, so its count can be short.", "Energies are from the valence-band top, and states are counted down to −12 eV. A shell may have gaps between its marks, so its centre is a mean and needn't be a level. Weight in a distant band can pull a mark far out, and the centre too.", "The shares of the highest filled and the lowest empty state are means over any states that are degenerate with them. Those within 0.3 eV can differ, since a flatter band nearby can outweigh that state.", "The d shell of La is wide enough to take in part of the neighbours' states, so its weight in the filled states can be too high.", "The f shell of La is empty in the free atom, so its count is mixed in from other states, and its weight in the filled states depends much on the projection.", "r²SCAN puts the empty f levels of La too low, so their share of the lowest empty states can be too high.", "The remaining notes are on the crystal's structure and ground state.", "The gap in r²SCAN is typically 20 to 30% too narrow, by our tests."], "caution": "Some of these results are doubtful; see the notes after them.", "structure": {"cell": {"a": 7.189, "b": 10.04, "c": 5.651, "beta": 100.51}, "sites": [["La", "4g", 0, 0.3072, 0], ["Zr", "4i", 0.2531, 0, 0.4023], ["O", "2c", 0, 0, 0.5], ["O", "4i", 0.4412, 0, 0.7195], ["O", "8j", 0.2327, 0.1642, 0.2057]], "relaxed_in": "r²SCAN", "starting_structure": "a calculated one from the Alexandria database"}, "values": {"filled_shells": {"La 5d": {"electrons_per_atom": 1.1, "centre_eV": -1.97, "lower_mark_eV": -2.7, "upper_mark_eV": -0.8}, "La 4f": {"electrons_per_atom": 0.2, "centre_eV": -1.1, "lower_mark_eV": -2.3, "upper_mark_eV": -0.3}, "Zr 4d": {"electrons_per_atom": 1.8, "centre_eV": -2.17, "lower_mark_eV": -2.9, "upper_mark_eV": -1.2}, "O 2p": {"electrons_per_atom": 4.8, "centre_eV": -1.43, "lower_mark_eV": -2.6, "upper_mark_eV": -0.4}}, "shares_within_0.3_eV_of_the_valence_band_top_percent": {"O 2p": 92, "La 4f": 2, "Zr 4d": 1, "La 5d": 1, "the rest": 4}, "shares_within_0.3_eV_of_the_conduction_band_bottom_percent": {"La 4f": 11, "O 2p": 3, "La 5d": 2, "Zr 4d": 1, "the rest": 82}, "shares_of_the_highest_filled_state_percent": {"O 2p": 92, "La 4f": 2, "the rest": 5}, "shares_of_the_lowest_empty_state_percent": {"La 4f": 9, "La 5d": 2, "O 2p": 1, "Zr 4d": 1, "the rest": 87}}, "ground_state": {"method": "r²SCAN", "program": "our DFT code", "energy_above_hull_meV_per_atom": 156, "magnetic_order": "none"}, "notes_on_the_results": {"notes": ["The rest of the states lies in shells that aren't named, such as most elements' outer s, or in no orbital, as between the atoms. At the conduction-band bottom it is so large that the named shells are a poor description. Most metals' empty p shells aren't projected on, so their neighbours' counts and shares take in part of that weight.", "The remaining notes are on the crystal's structure and ground state.", "The crystal lies 156 meV per atom above another structure of this formula, a measured one (COD 2002248) in space group Fd-3m."]}, "run_times": {"this_property": ["Our DFT code, r²SCAN single point with density of states (11 atoms, 5×5×5 k-mesh, 10×10×10 k-mesh for the density of states): 22 s on 16 vCPUs (AMD EPYC)."]}}